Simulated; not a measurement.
{"formula": "SrGa2O4", "space_group": "P2_1/c", "property": "point defect", "of": {"defect": "Ga on Sr's site", "site": ["Sr", "4e", 0.2208, 0.6089, 0.2256]}, "method": {"name": "DD-RSH-CAM supercell at one k-point, with the atoms relaxed from where r²SCAN left them after a search in PBEsol, and corrected for its size, with r²SCAN's changes of energy in a larger supercell of 224 atoms", "program": "VASP 6.6.1, with our DFT code for the band gap and the permittivities, and pydefect 0.10.1 for the correction", "known_error": "This sort of defect wasn't checked systematically, but donors' levels deeper than 0.1 eV were 0.4 eV from measured ones on average, and anion vacancies' 0.2 eV; those tests had no larger supercell and no relaxation in the hybrid."}, "notes": ["Only the nearest neighbours are listed, so longer bonds may be left out. An element's sites are numbered in the order in which the structure lists them.", "In our tests on nine oxides of Zn, Cd or main-group metals, DD-RSH-CAM's gap was always wider than the measured one, by 0.7 eV on average. So this gap may be too wide, and levels may lie nearer one edge or both than is given.", "The remaining notes are on the crystal's structure and ground state.", "The gap in r²SCAN is typically 20 to 30% too narrow, by our tests."], "values": {"host_band_gap_eV": 6.62, "stable_charges": [1, 0, -1], "transition_levels": [{"charges": "+1/0", "above_valence_band_eV": 3.9, "below_conduction_band_eV": 2.72}, {"charges": "0/-1", "above_valence_band_eV": 4.58, "below_conduction_band_eV": 2.03}], "capture_of_a_carrier": {"charge_before": 0, "captures": "hole", "zero_phonon_line_eV": 3.9, "relaxation_energy_eV": 1.44, "mean_phonon_energy_meV": 62, "huang_rhys_factor": null, "classical_barrier_to_nonradiative_capture_eV": 1.04, "emission_peak_if_radiative_eV": 2.45, "emission_width_at_300_K_eV": 0.77}}, "structure": {"cell": {"a": 8.119, "b": 10.752, "c": 12.002, "beta": 131.05}, "sites": [["Sr", "4e", 0.2035, 0.1532, 0.1994], ["Sr", "4e", 0.2208, 0.6089, 0.2256], ["Ga", "4e", 0.1683, 0.1144, 0.905], ["Ga", "4e", 0.2585, 0.6142, 0.9296], ["Ga", "4e", 0.3486, 0.1371, 0.5677], ["Ga", "4e", 0.4025, 0.6348, 0.593], ["O", "4e", 0.0829, 0.5353, 0.7498], ["O", "4e", 0.1056, 0.2413, 0.4542], ["O", "4e", 0.1852, 0.7164, 0.4163], ["O", "4e", 0.2449, 0.5197, 0.0524], ["O", "4e", 0.3165, 0.0266, 0.0794], ["O", "4e", 0.3144, 0.1165, 0.8355], ["O", "4e", 0.4524, 0.135, 0.472], ["O", "4e", 0.4637, 0.7176, 0.7516]], "relaxed_in": "r²SCAN", "starting_structure": "a calculated one from the Materials Project"}, "ground_state": {"method": "r²SCAN", "program": "our DFT code", "energy_above_hull_meV_per_atom": 0, "magnetic_order": "none"}, "notes_on_the_results": {"notes": ["Charges from +1 to −1 were calculated, in a supercell of 112 atoms whose images lie 12.0 Å apart. There, at one mean-value k-point, away from Γ, VASP relaxed 37 defect structures with PBEsol, and then, with r²SCAN, the best at each charge that the defect held. A relaxation stops, often at its first step in the second functional, once it is predicted to gain under 4 meV more in the first or 8 meV in the second, and that gain is counted. One that runs out of steps may have up to 50 meV left. The size correction (after Kumagai and Oba) uses a static permittivity of 8.9 to 13.2 by axis. Each of two sites of Sr had its own search through the charges. The numbers here are for the site Sr2, on which the defect costs least in r²SCAN, to within 0.05 eV, at a charge of 0.", "VASP then relaxed the perfect cell and three of the defect's structures in DD-RSH-CAM, on the same lattice. The perfect cell's atoms moved by up to 0.11 Å, which gained 0.68 eV, and the defect's structures were given the same moves beforehand. The valence-band top is the perfect cell's highest level, moved by r²SCAN's step from its k-point to the true top. The gap of 6.62 eV is DD-RSH-CAM's by our DFT code on r²SCAN's structure, plus the 0.13 eV by which relaxing widened it at the cell's k-point. DD-RSH-CAM's share of exact exchange falls from 100% at short range to 31% at long range, which is the inverse of the crystal's electronic permittivity, and is half way between at 0.4 Å.", "With r²SCAN, VASP also relaxed the states that are stable or nearly so in a larger supercell, of 224 atoms whose images lie 16.1 Å apart, and corrected them likewise. That changed their energies by +0.05 eV at +1, −0.03 eV at 0 and −0.02 eV at −1. DD-RSH-CAM wasn't run in that cell, and its energies at those charges are given the same changes.", "As the Fermi level rises through the gap, the defect's charge goes from +1 to 0, then −1. (+1/0) lies 3.90 eV above the valence-band top and 2.72 eV below the conduction-band bottom. (0/−1) lies 4.58 eV above the valence-band top and 2.03 eV below the conduction-band bottom.", "Counting from the valence-band top, the study from r²SCAN's energies, in HSE06's gap of 4.5 eV, has (+1/0) at 2.79 eV; (0/−1) at 3.15 eV. That puts (+1/0) 1.74 eV and (0/−1) 1.38 eV below HSE06's conduction-band bottom.", "At a charge of +1, it has 5 O at 1.96 to 2.32 Å, where Sr had 5 O at 2.41 to 2.81 Å, and lies 0.3 Å off the site, and one O atom has moved 0.9 Å towards the defect's site. At a charge of 0, with one unpaired electron and 55% of the atoms' spin on one Ga, it has 3 O at 1.95 to 2.00 Å, where Sr had 5 O at 2.41 to 2.81 Å (of which 2 O are now 3.45 to 3.51 Å away), and lies 0.7 Å off the site. At a charge of −1, it has 3 O at 2.15 to 2.47 Å, where Sr had 5 O at 2.41 to 2.81 Å (of which 2 O are now 3.20 to 3.37 Å away), and lies 0.3 Å off the site.", "The defect's own relaxation in DD-RSH-CAM gained 0.23 eV at +1, 0.12 eV at 0 and 0.11 eV at −1.", "At a charge of 0 the defect can capture a hole from the valence-band top, which frees 3.90 eV. The atoms then move, by 11.3 amu^½ Å in mass-weighted distance, and give 1.44 eV to phonons, so the emission peaks at 2.45 eV. Of that relaxation, 0.42 eV is the correction for the cell's size, mostly for the ions' polarisation beyond it. The motion and its forces are only those within the cell. By the forces that set off that motion, the phonons' mean energy is 62 meV, and so the Huang–Rhys factor is 23. That makes the band 0.70 eV wide at half its height in the cold, and 0.77 eV at 300 K. The two states' parabolas cross 1.0 eV up, which is the classical barrier to capture without light. Any error in DD-RSH-CAM's gap passes into these energies. Stiff modes rule the phonons' mean energy, and far softer ones the atoms' motion, so that Huang–Rhys factor can't be trusted. This hybrid's light wasn't checked against measurement.", "The levels on the other site are only for information, and are from r²SCAN's energies in the first supercell, counted from HSE06's valence-band top. On Sr1 it costs 0.04 eV more in mid-gap, and has (+1/−1) at 3.09 eV."]}, "run_times": {"this_property": ["Our DFT code, r²SCAN DFPT permittivity and Born charges with their ground state (56 atoms, 16 k-points, further k-points of its own for the field's response): 1.8 min on 16 vCPUs (AMD EPYC).", "Our DFT code, RPA@r²SCAN dielectric matrix at one q-point with its ground state (56 atoms, 1 k-point, 3,296 empty bands, 100 eV screening cutoff): 6.2 min on 16 vCPUs (Intel Xeon).", "Our DFT code, DD-RSH-CAM single point (56 atoms, 8 k-points): 5.1 min on 32 vCPUs (Intel Xeon).", "Our DFT code, DD-RSH-CAM's screened stand-in single point with band energies (56 atoms, 8 k-points, bands at 5 k-points): 7.2 min on 32 vCPUs (Intel Xeon).", "Our DFT code, r²SCAN single point (56 atoms, 16 k-points): 11 s on 16 vCPUs (AMD EPYC).", "Our DFT code, HSE06 single point with band energies (56 atoms, 8 k-points, bands at 5 k-points): 5.8 min on 32 vCPUs (AMD EPYC).", "Our DFT code, r²SCAN single point with band energies (56 atoms, 36 k-points, bands at 4 k-points): 20 s on 16 vCPUs (AMD EPYC).", "Our DFT code, r²SCAN DFPT Γ-point phonons, permittivity and Born charges with their ground state (56 atoms, 16 k-points, further k-points of its own for the field's response): 9.4 min on 16 vCPUs (AMD EPYC).", "pydefect, finite-size charge corrections, 40 runs: 2 to 4 s each on 4 vCPUs, summing to 1.9 min.", "Its runs, timed or not, include those on the perfect crystal, and the semilocal search for the defect's structures."]}}